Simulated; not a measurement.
{"film": "amorphous In–Ga–Zn oxide (In:Ga:Zn = 10:1:1)", "defect": "none", "method": "Plane-wave PAW DFT in VASP 6.6.1, with the potentials In_d, Ga_d_GW, Zn, O and H, at 450 eV, in a periodic amorphous cell of about 72 metal atoms, made self-consistent at the one k-point (¼, ¼, ¼). Each run begins with a rough one in PBEsol, which in a charged cell gives a BRMIX warning, as it starts from neutral atoms. Every run is a single point at a structure that r²SCAN relaxed in our DFT code, in a cell that a learned potential had quenched. r²SCAN and LAK are meta-GGAs, and HSE06 is a screened hybrid. A shift is a core electron's binding energy, as XPS sees it, less its element's mean in the perfect cell. An initial-state shift has no hole, and is that of the depth of r²SCAN's 1s level, for the metals too. A shift with the hole comes from the cost in total energy of taking an electron from one atom's O 1s, In 3d, Ga 2p or Zn 2p shell and out of the cell, while the valence electrons relax, without spin, and the atoms and the other core electrons are held. That cost less the 1s level's depth is set against its mean over eight O, or two atoms of that metal, drawn at random from the perfect cell, and the difference is added to the initial-state shift. So a cell's drawn atoms of one element have the same mean shift in every method, and the methods' agreement on the metals is partly by construction. The crystals were relaxed in r²SCAN in VASP, and then run likewise. In, Ga and Zn count as bonded to O within 2.65, 2.35 and 2.5 Å, and to H within 2.45, 2.2 and 2.25, and H to O within 1.3.", "film's_making": "The film is modelled by 7 cubic, periodic and stoichiometric cells of 177 atoms, with no surface and no hydrogen of their own. A learned potential cooled each from a melt, at 30 K/ps from 1,900 to 700 K, at no pressure. Most compositions were cooled more slowly, but those like this one then tend to crystallise. 1 more of this film's cells was dropped for beginning to crystallise. r²SCAN relaxed the cells to zero pressure, though a cube keeps a shear stress of about 1 GPa, and aged them: it put a vacancy (neutral, and +2) or a proton at each O, or a hydride beside each metal atom, relaxed, undid that and relaxed again, and kept any form that was over 0.04 eV lower with no O–O or metal–metal bond. A wider search can still find lower ones. A sputtered or ALD film isn't made so, and its structure may differ.", "known_errors": "An initial-state shift can have the wrong sign beside a defect: in our first 450 or so defects, r²SCAN's hole added 0.4 to 1.0 eV at a hydroxyl, and took 0.3 to 1.0 eV from a metal with trapped electrons, 0.2 ± 0.1 from a hydride's metal and 0.1 ± 0.2 from an O beside a vacancy. Beside a charged defect that was alone, with no free carriers, the shifts would be roughly 0.2 eV higher for each positive charge and lower for each negative one, which can be 100% of them, and that isn't added. The few drawn atoms leave the zero of the shifts with a hole unsure by about 0.04 eV, or 8% of a shift of 0.5 eV. In five defects' cells, a cutoff of 600 eV or four k-points moved r²SCAN's shifts by at most 0.01 eV, or 2% of their mean size. Between gases, such shifts were within about 5% of those of PySCF with all electrons, though each metal had only two or three gases. No larger cell was tried, and no second code has repeated a film.", "lab_check": "Against hydroxyls' measured O 1s shifts in eight crystalline hydroxides and oxyhydroxides, r²SCAN's were 14% (0.16 eV) off on average, mostly too small, which passes our bar of 25%. LAK's and HSE06's were 12% off. In amorphous InGaZnO₄, ZnGa₂O₄ and ZnAl₂O₄, seven separations of O 1s from a metal's line, less the same in that metal's own oxide, were 92% (0.23 eV) off in r²SCAN, which misses that bar, though the sources themselves scatter by 0.1 to 0.3 eV. The shifts of metal–metal bonds in GaSe and InSe had the right sign and were 33% too small, but are too few for a test. No shift at a vacancy or a hydride was checked.", "series": "XPS shifts: perfect cells of amorphous In–Ga–Zn oxide (In:Ga:Zn = 10:1:1)", "cell": {"name": "cell 5", "atoms": "In60 Ga6 Zn6 O105", "side_Å": 13.35, "film's_density_g/cm³": 6.57}, "atoms": [{"line": "In 3d of atom 15", "neighbours": "O at 2.04, 2.08, 2.18, 2.24, 2.27 and 2.53 Å; nearest metal In at 3.12 Å", "initial-state_shift_in_r²SCAN_eV": -0.25, "shift_with_the_hole_eV": {"r²SCAN": -0.27, "LAK": -0.27, "HSE06": -0.28}}, {"line": "In 3d of atom 38", "neighbours": "O at 2.02, 2.11, 2.12, 2.17 and 2.18 Å; nearest metal Zn at 2.92 Å", "initial-state_shift_in_r²SCAN_eV": -0.07, "shift_with_the_hole_eV": {"r²SCAN": -0.05, "LAK": -0.05, "HSE06": -0.04}}, {"line": "Ga 2p of atom 60", "neighbours": "O at 1.81, 1.85, 1.86 and 1.87 Å; nearest metal In at 3.11 Å", "initial-state_shift_in_r²SCAN_eV": 0.05, "shift_with_the_hole_eV": {"r²SCAN": 0.06, "LAK": 0.08, "HSE06": 0.07}}, {"line": "Ga 2p of atom 65", "neighbours": "O at 1.82, 1.83, 1.84 and 1.90 Å; nearest metal In at 3.28 Å", "initial-state_shift_in_r²SCAN_eV": -0.32, "shift_with_the_hole_eV": {"r²SCAN": -0.33, "LAK": -0.35, "HSE06": -0.34}}, {"line": "Zn 2p of atom 67", "neighbours": "O at 1.90, 1.94, 2.02, 2.19 and 2.23 Å; nearest metal In at 2.93 Å", "initial-state_shift_in_r²SCAN_eV": -0.36, "shift_with_the_hole_eV": {"r²SCAN": -0.38, "LAK": -0.39, "HSE06": -0.38}}, {"line": "Zn 2p of atom 68", "neighbours": "O at 1.91, 2.02, 2.06, 2.17 and 2.30 Å; nearest metal In at 3.16 Å", "initial-state_shift_in_r²SCAN_eV": -0.26, "shift_with_the_hole_eV": {"r²SCAN": -0.24, "LAK": -0.23, "HSE06": -0.24}}, {"line": "O 1s of atom 103", "neighbours_(and_how_many_O_each_metal_has)": "In at 2.05 Å (5 O), In at 2.07 Å (6 O), In at 2.12 Å (5 O)", "initial-state_shift_in_r²SCAN_eV": 0.09, "shift_with_the_hole_eV": {"r²SCAN": 0.18, "LAK": 0.2, "HSE06": 0.18}}, {"line": "O 1s of atom 119", "neighbours_(and_how_many_O_each_metal_has)": "In at 2.08 Å (5 O), In at 2.22 Å (5 O), In at 2.25 Å (5 O), In at 2.36 Å (6 O)", "initial-state_shift_in_r²SCAN_eV": 0.32, "shift_with_the_hole_eV": {"r²SCAN": 0.22, "LAK": 0.22, "HSE06": 0.23}}, {"line": "O 1s of atom 142", "neighbours_(and_how_many_O_each_metal_has)": "In at 2.06 Å (5 O), In at 2.11 Å (5 O), In at 2.15 Å (5 O)", "initial-state_shift_in_r²SCAN_eV": -0.57, "shift_with_the_hole_eV": {"r²SCAN": -0.54, "LAK": -0.54, "HSE06": -0.56}}, {"line": "O 1s of atom 152", "neighbours_(and_how_many_O_each_metal_has)": "Zn at 2.06 Å (5 O), In at 2.10 Å (5 O), In at 2.17 Å (6 O), In at 2.19 Å (6 O)", "initial-state_shift_in_r²SCAN_eV": -0.07, "shift_with_the_hole_eV": {"r²SCAN": -0.07, "LAK": -0.1, "HSE06": -0.09}}, {"line": "O 1s of atom 156", "neighbours_(and_how_many_O_each_metal_has)": "In at 2.15 Å (5 O), In at 2.15 Å (5 O), In at 2.16 Å (5 O), In at 2.26 Å (6 O)", "initial-state_shift_in_r²SCAN_eV": 0.27, "shift_with_the_hole_eV": {"r²SCAN": 0.26, "LAK": 0.26, "HSE06": 0.27}}, {"line": "O 1s of atom 161", "neighbours_(and_how_many_O_each_metal_has)": "In at 2.09 Å (5 O), In at 2.22 Å (6 O), In at 2.24 Å (6 O), In at 2.25 Å (6 O)", "initial-state_shift_in_r²SCAN_eV": 0.18, "shift_with_the_hole_eV": {"r²SCAN": 0.13, "LAK": 0.12, "HSE06": 0.13}}, {"line": "O 1s of atom 166", "neighbours_(and_how_many_O_each_metal_has)": "Ga at 1.89 Å (4 O), In at 2.19 Å (5 O), In at 2.20 Å (5 O), In at 2.51 Å (6 O)", "initial-state_shift_in_r²SCAN_eV": 0.26, "shift_with_the_hole_eV": {"r²SCAN": 0.29, "LAK": 0.3, "HSE06": 0.29}}, {"line": "O 1s of atom 173", "neighbours_(and_how_many_O_each_metal_has)": "In at 2.08 Å (5 O), In at 2.09 Å (5 O), In at 2.19 Å (5 O), In at 2.39 Å (6 O)", "initial-state_shift_in_r²SCAN_eV": 0.64, "shift_with_the_hole_eV": {"r²SCAN": 0.63, "LAK": 0.64, "HSE06": 0.67}}], "initial-state_shifts_of_all_its_atoms_in_r²SCAN_eV": {"In": {"atoms": 60, "standard_deviation": 0.29, "least": -0.58, "most": 0.7, "mean_by_neighbours,_where_three_or_more_have_them": {"the 31 with 5 O": 0.09, "the 29 with 6 O": -0.1}}, "Ga": {"atoms": 6, "standard_deviation": 0.19, "least": -0.32, "most": 0.32, "mean_by_neighbours,_where_three_or_more_have_them": {"the 5 with 4 O": 0.02}}, "Zn": {"atoms": 6, "standard_deviation": 0.25, "least": -0.36, "most": 0.33, "mean_by_neighbours,_where_three_or_more_have_them": {"the 3 with 4 O": 0.16, "the 3 with 5 O": -0.16}}, "O": {"atoms": 105, "standard_deviation": 0.34, "least": -0.98, "most": 0.67, "mean_by_neighbours,_where_three_or_more_have_them": {"the 12 with In2Ga": 0.03, "the 3 with In2GaZn": 0.32, "the 3 with In2Zn": -0.47, "the 24 with In3": -0.3, "the 9 with In3Ga": 0.32, "the 15 with In3Zn": 0.06, "the 35 with In4": 0.09}}}, "mean_binding_energy_of_O_1s_less_a_metal_line's,_less_the_same_in_its_crystalline_oxide_eV": {"In 3d, against In₂O₃": {"r²SCAN": -0.14, "LAK": -0.12, "HSE06": -0.14}, "Ga 2p, against β-Ga₂O₃": {"r²SCAN": -0.54, "LAK": -0.5, "HSE06": -0.52}, "Zn 2p, against ZnO": {"r²SCAN": -0.48, "LAK": -0.45, "HSE06": -0.4}}, "mean_seconds_for_one_hole_on_16_vCPUs,_with_the_last_two_starting_from_r²SCAN's_orbitals": {"the start in PBEsol": 266, "r²SCAN": 407, "LAK": 476, "HSE06": 2584}, "run_times": ["r²SCAN ground state, with core levels and field gradients, in VASP (177 atoms): 831 s on 16 vCPUs (AMD EPYC).", "single points with a core hole in r²SCAN, then LAK, then HSE06, in VASP, 14 runs (177 atoms): 2,600 to 4,551 s each on 16 vCPUs (AMD EPYC, Intel Xeon).", "LAK ground state, with core levels and field gradients, in VASP (177 atoms): 804 s on 16 vCPUs (Intel Xeon).", "HSE06 ground state, with core levels and field gradients, in VASP (177 atoms): 2,973 s on 16 vCPUs (Intel Xeon)."]}